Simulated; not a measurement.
{"formula": "CdGaAsS", "space_group": "R3m", "property": "point defect", "of": {"defect": "N on S's site"}, "method": {"name": "HSE06 supercell at one k-point, with the atoms held where r²SCAN left them after a search in PBEsol, and corrected for its size", "program": "VASP 6.6.1, with our DFT code for the band gap and the permittivities, and pydefect 0.10.1 for the correction"}, "notes": ["Charges from +1 to −1 were calculated, in a supercell of 48 atoms whose images lie 10.8 Å apart. There, at one mean-value k-point, away from Γ, VASP relaxed ten defect structures with PBEsol, and then, with r²SCAN, the best at each charge that the defect held. A relaxation stops, often at its first step in the second functional, once it is predicted to gain under 4 meV more in the first or 8 meV in the second, and that gain is counted. One that runs out of steps may have up to 50 meV left. The size correction (after Kumagai and Oba) uses a static permittivity of 11.3 to 11.7 by axis.", "Only the nearest neighbours are listed, so longer bonds may be left out.", "A shallow level's depth isn't the hybrid's own, since the model takes its mass and permittivity from the study in r²SCAN."], "caution": "Some of these results are doubtful; see the notes after them.", "values": {"host_band_gap_eV": 1.39, "stable_charges": [0, -1], "transition_levels": [{"charges": "0/-1", "above_valence_band_eV": 0.04, "below_conduction_band_eV": 1.35, "kind": "shallow acceptor"}]}, "structure": {"cell": {"a": 4.05, "c": 20.212}, "sites": [["Cd", "3a", 0, 0, 0], ["Ga", "3a", 0, 0, 0.4996], ["As", "3a", 0, 0, 0.8709], ["S", "3a", 0, 0, 0.3844]], "relaxed_in": "r²SCAN", "starting_structure": "a calculated one, made by putting other elements into a structure from the Materials Project or the Crystallography Open Database and relaxing it with the learned potential PET-OMat"}, "ground_state": {"method": "r²SCAN", "program": "our DFT code", "energy_above_hull_meV_per_atom": 12, "magnetic_order": "none"}, "notes_on_the_results": {"notes": ["VASP then ran HSE06 on two of the defect's structures and on the perfect cell, with the atoms held. Those are the states that were stable in r²SCAN or might become so, and the hybrid hasn't tested any other charge. The valence-band top is the perfect cell's highest level, moved by r²SCAN's step from its k-point to the true top, and the gap of 1.4 eV is HSE06's by our DFT code.", "As the Fermi level rises through the gap, the defect's charge goes from 0 to −1. (0/−1) is shallow: no deeper state of its hole was found, and a hydrogen-like model with a calculated band mass of 0.39 free-electron masses binds it by roughly 0.04 eV. No positive state was found to be stable in the gap.", "Counting from the valence-band top, the study from r²SCAN's energies, in the same gap, has (0/−1) shallow, about 0.04 eV from the valence-band top by a hydrogen-like model.", "At a charge of −1, it has 1 Ga at 1.91 Å and 3 Cd at 2.21 Å, where S had 1 Ga at 2.33 Å and 3 Cd at 2.56 Å.", "In HSE06 some of the charge is in a band at a charge of 0, so that state is left out.", "These further numbers aren't settled. A state at a charge of 0 isn't counted, since some of the charge is in a band. If it is counted, then by HSE06's own states, at 0 and −1, (0/−1) lies 0.09 eV above the valence-band top. The energy of so spread a hole depends on the cell. At its one k-point, the perfect crystal's highest filled level lies 0.31 eV below the valence-band top, and the hole gains up to 0.11 eV by exchange with itself.", "The remaining notes are on the crystal's structure and ground state.", "At its size, the gap in r²SCAN is typically 20 to 40% too narrow, by our tests, and can be under half the real one."], "on_the_method": {"known_error": "Only two deep acceptors' levels were checked, which were 0.06 and 0.13 eV deeper than measured."}}, "run_times": {"this_property": ["Our DFT code, r²SCAN single point (4 atoms, 108 k-points): 4 s on 4 vCPUs (AMD EPYC 9R45).", "Our DFT code, HSE06 single point with band energies (4 atoms, 196 k-points, bands at 2 k-points): 58 s on 16 vCPUs (Intel Xeon).", "Our DFT code, r²SCAN single point with band energies (4 atoms, 196 k-points, bands at 4 k-points): 4 s on 4 vCPUs (AMD EPYC).", "Our DFT code, r²SCAN DFPT Γ-point phonons, permittivity and Born charges with their ground state (4 atoms, 256 k-points, further k-points of its own for the field's response): 25 s on 16 vCPUs (AMD EPYC).", "pydefect, finite-size charge corrections, 10 runs: 1 to 2 s each on 4 vCPUs, summing to 19 s.", "Its runs, timed or not, include those on the perfect crystal, and the semilocal search for the defect's structures."]}}